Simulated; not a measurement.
{"formula": "Rb3La2YS6", "space_group": "C2/m", "property": "spin–orbit splittings at the band edges", "method": {"name": "r²SCAN with spin–orbit coupling", "program": "dft", "known_error": "In our tests on 11 semiconductors with no atom heavier than tellurium, r²SCAN's split-off energies were typically 5% under the measured ones (in Carrier and Wei, arXiv:cond-mat/0403409), while its gaps are usually too narrow, and its spin splittings have had only one test against measurement (Sakano et al., arXiv:1205.3005)."}, "notes": ["The bands, and so the gap, were made self-consistent with spin–orbit coupling, with no atom moved.", "The crystal has an inversion, which with time reversal keeps every level twofold, so no band's spins are split.", "Coordinates of k are in the reciprocal axes of the conventional cell.", "The remaining notes are on the crystal's structure and ground state.", "The gap in r²SCAN+rVV10 is typically 20 to 30% too narrow, by our tests."], "caution": "Some of these results are doubtful; see the notes after them.", "structure": {"cell": {"a": 7.298, "b": 12.643, "c": 7.982, "beta": 107.77}, "sites": [["Rb", "2a", 0, 0, 0], ["Rb", "4g", 0, 0.332, 0], ["La", "4h", 0, 0.1665, 0.5], ["Y", "2d", 0, 0.5, 0.5], ["S", "4i", 0.2454, 0, 0.6989], ["S", "8j", 0.2267, 0.3394, 0.6984]], "relaxed_in": "r²SCAN+rVV10", "starting_structure": "a calculated one from the Alexandria database"}, "values": {"r²SCAN_gap_without_the_coupling_eV": 2.88, "r²SCAN_gap_with_the_coupling_eV": 2.84, "valence_top_at": "Γ", "conduction_bottom_at": "zone-boundary point k = (0, 1, 0)", "valence_spin_splitting_meV": 0, "valence_spin_splitting_coefficient_α_eV_Å": 0, "conduction_spin_splitting_meV": 0, "conduction_spin_splitting_coefficient_α_eV_Å": 0}, "ground_state": {"method": "r²SCAN+rVV10", "program": "dft", "energy_above_hull_meV_per_atom": 7, "magnetic_order": "none"}, "notes_on_the_results": {"notes": ["Without the coupling, the valence edge at Γ has three levels within 187 meV. With it, the second pair of levels there lies 70 meV lower than the first, and the third 240 meV lower. The closest fit to one threefold level has a split-off energy of 114 meV. That doesn't count as a value, since without the coupling another level lies only 150 meV beyond them, and may be among those pairs.", "Without the coupling, the conduction edge isn't a threefold level that lies clear of the other bands, so it gets no split-off energy."]}, "run_times": {"this_property": ["r²SCAN single point, 2 runs (12 atoms): 12 s (30 k-points) and 25 s (108 k-points) on 4 vCPUs (Intel Xeon).", "r²SCAN single point with band energies, 2 runs (12 atoms, 30 k-points): 6 s (bands at 69 k-points) and 8 s (bands at 47 k-points) on 16 vCPUs.", "r²SCAN single point with band energies (12 atoms, 30 k-points, bands at 15 k-points): 15 s on 4 vCPUs (Intel Xeon).", "r²SCAN+SOC single point with band energies (12 atoms, 30 k-points, with a search for the band edges over many further k-points): 13 s on 16 vCPUs (Intel Xeon).", "Together these used 11 vCPU-minutes."]}}